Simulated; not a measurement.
{"formula": "TlTaOBr2Cl2", "space_group": "C2", "property": "vacancy", "of": {"defect": "Cl vacancy", "charge": 0}, "method": {"name": "r²SCAN+rVV10 supercell, relaxed in a fixed cell", "program": "dft", "known_error": "In 25 pure metals the vacancy's energy was 0.3 eV from the measured one on average and up to 1.1 eV off, and five vacancies other than O's in compounds with a gap were 0.2 to 1.1 eV too low; no alloy or metallic compound was checked, and of magnetic compounds only two oxides, whose O vacancies were 0.3 and 0.9 eV too high."}, "notes": ["It is in a supercell of 63 atoms that repeats every 11.6 Å.", "In the compound the chemical potential of Cl is at most its element's, and wherever it is lower, the vacancy costs less by as much.", "This functional tends to spread electrons that may really be localised, with a distortion and a deep level, and no starting structure was made to localise a single one.", "Only the neutral defect was calculated, though in a crystal with a gap a charged one may cost less.", "The values leave out spin–orbit coupling.", "The remaining notes are on the crystal's structure and ground state.", "The gap of a halide in r²SCAN+rVV10 is typically 25 to 35% too narrow, by our tests."], "structure": {"cell": {"a": 12.579, "b": 3.881, "c": 7.606, "beta": 107.85}, "sites": [["Tl", "2a", 0, 0, 0], ["Ta", "2b", 0, 0.4719, 0.5], ["O", "2b", 0, 0.9982, 0.5], ["Br", "4c", 0.1542, 0.5055, 0.8091], ["Cl", "4c", 0.136, 0.5064, 0.3412]], "relaxed_in": "r²SCAN+rVV10", "starting_structure": "a calculated one from the Open Quantum Materials Database"}, "values": {"formation_energy_with_its_atom_put_in_its_element_eV": 3.27, "the_same_with_no_atom_moved_eV": 3.83, "element_as": "Cl₂ molecules", "change_of_net_moment_muB": null}, "ground_state": {"method": "r²SCAN+rVV10", "program": "dft", "energy_above_hull_meV_per_atom": 0, "magnetic_order": "none"}, "notes_on_the_results": {"notes": ["Relaxing moves the nearest atom, Ta, by 0.35 Å outwards.", "It has a moment of 0.74 μB. This cell's electrons don't divide between the spins in whole numbers, as a lone defect's would, so its moment is unsure. The crystal's gap in r²SCAN+rVV10 is 2.14 eV, and the vacancy leaves 1.0 electrons in the conduction band or near it. Electrons or holes crowd the band of so small a cell, and an estimate of that, 0.05 eV, has been taken off the energy. Even so, the vacancy's energy can lie 0.5 eV from a lone one's.", "A learned potential (PET-OMat) gave DFT its first guess, and found no other low minimum by pushing the atoms around this vacancy. From the undistorted crystal, DFT reached the same energy."]}, "run_times": {"this_property": ["The learned potential PET-OMat, relaxations of a supercell with a vacancy (62 atoms, 1 defect position): 64 s on 16 vCPUs (AMD EPYC).", "r²SCAN+rVV10 relaxation in a fixed cell, 5 runs (6 k-points): from 47 s (62 atoms, 7 steps) to 3.4 min (62 atoms, spin-polarised, 8 steps) on 16 vCPUs (Intel Xeon), summing to 9.3 min.", "r²SCAN+rVV10 single point, 6 runs (62 atoms, spin-polarised): from 32 s (6 k-points) to 2.3 min (15 k-points) on 16 vCPUs, summing to 7.5 min.", "r²SCAN+rVV10 single point, 2 runs (7 atoms): 14 s (54 k-points) and 26 s (135 k-points) on 4 vCPUs (Intel Xeon).", "Together these used 4.8 vCPU-hours.", "Its runs, timed or not, include those on the perfect crystal, but not any shared ones behind its element's energy."]}}